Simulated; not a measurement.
{"formula": "Sm2Ti2O5S2", "space_group": "I4/mmm", "property": "relaxed structure and ground state", "method": {"name": "rVV10", "program": "VASP 6.6.1", "in_general": "The crystal is relaxed with density functional theory in VASP, a plane-wave PAW code, using rVV10, a nonlocal van der Waals functional, with spin. DFT starts from a learned potential's guess (PET-MAD or PET-OMat) where that lies near the starting structure, and from the starting structure too where the guess goes far. A few collinear magnetic orders are tried wherever a moment survives, and the relaxation keeps the starting symmetry unless such an order lowers it. All this is at 0 K, for perfectly ordered crystals, without zero-point energy, spin–orbit coupling or a Hubbard U. VASP gives the energies, forces and stresses, and our own optimiser moves the atoms and the cell, with the stress corrected for the finite cutoff.", "caveats": ["Sm's empty 4f level may really lie below the conduction band, and narrow the gap.", "Holding 4f in the core can leave false steps in formation energy against La and Lu, which keep it in the valence. We haven't measured them in rVV10. A frozen 4f shell overstates the lanthanides' contraction. In our r²SCAN tests against measured cells, insulators' volumes were typically 2% too large with Pr or Nd and 1 to 2% too small with Dy to Tm, against 0.5% too large with Y, La or Lu.", "Our PAW files hold the 4f electrons of Sm in the core, as those of a trivalent ion, so its 4f moments and levels are left out unless a method treats that shell by name."]}, "notes": ["Sm is calculated as trivalent, with its 4f electrons held in the core, so their moment and levels are left out."], "values": {"volume_Å3_per_atom": 15.77, "density_g_per_cm3": 5.18, "formation_energy_eV_per_atom": -3.052, "band_gap_eV": 0.81, "least_direct_gap_eV": 0.81, "magnetic_order_without_4f_moments": "none"}, "structure": {"cell": {"a": 3.85, "c": 23.406}, "sites": [["Sm", "4e", 0, 0, 0.3339], ["Ti", "4e", 0, 0, 0.0774], ["O", "2a", 0, 0, 0], ["O", "8g", 0, 0.5, 0.0973], ["S", "4e", 0, 0, 0.2045]], "relaxed_in": "rVV10", "starting_structure": "a measured one from the Crystallography Open Database", "before_relaxation": {"space_group": "I4/mmm", "cell": {"a": 3.819, "c": 22.964}, "sites": [["Sm", "4e", 0, 0, 0.3338], ["Ti", "4e", 0, 0, 0.0781], ["O", "2a", 0, 0, 0], ["O", "8g", 0, 0.5, 0.0975], ["S", "4e", 0, 0, 0.2037]]}}, "measured": ["Measured at an unlisted temperature: a = 3.819 Å and c = 22.964 Å (C. R. Acad. Sci. Paris, T. 1, Serie II 2, 93, 1999; COD 1009075). The relaxed volume is 3.6% larger. In the measured cell, the relaxed fractional coordinates put every atom within 0.02 Å of its measured place."], "notes_on_the_results": {"notes": ["Relaxed Sm₂Ti₂O₅S₂: space group I4/mmm, 11 atoms in the primitive cell, 15.77 Å³ per atom, 5.18 g/cm³", "Neighbours: Sm has 4 O at 2.51 Å and 5 S (4 at 2.87 and 1 at 3.03 Å). Ti has 5 O (1 at 1.81 and 4 at 1.98 Å) and 1 S at 2.97 Å. O1 has 2 Ti at 1.81 Å (180° apart). O2 has 2 Ti at 1.98 Å (153° apart) and 2 Sm at 2.51 Å. S has 5 Sm (4 at 2.87 and 1 at 3.03 Å) and 1 Ti at 2.97 Å. The shortest Sm–Ti distance is 3.42 Å, Ti–Ti 3.62 Å and Sm–Sm 3.85 Å.", "Formation energy: −3.052 eV per atom, from rhombohedral Sm (space group R-3m), hcp Ti (space group P6_3/mmc), O₂ molecules and orthorhombic S₈ (space group Fddd).", "Holding 4f in the core can leave false steps in formation energy against La and Lu, which keep it in the valence. We haven't measured them in rVV10. A frozen 4f shell overstates the lanthanides' contraction. In our r²SCAN tests against measured cells, insulators' volumes were typically 2% too large with Pr or Nd and 1 to 2% too small with Dy to Tm, against 0.5% too large with Y, La or Lu. Sm's empty 4f level may really lie below the conduction band, and narrow the gap.", "Magnetism: no moments survive from a start with parallel spins. Sm's 4f moment is left out, since its 4f electrons are held in the core.", "Band gap (rVV10): 0.81 eV, direct, at Γ."]}, "run_times": {"this_calculation": ["VASP, rVV10 single point, 3 runs (11 atoms): from 30 s (25 k-points, spin-polarised, light settings) to 86 s (200 k-points) on 16 vCPUs, summing to 2.4 min.", "The learned potential PET-OMat, finite-difference Hessian to precondition DFT's relaxation (11 atoms): 12 s on 4 vCPUs (AMD EPYC).", "VASP, rVV10 relaxation (11 atoms, 72 k-points, 4 steps): 2.1 min on 16 vCPUs (Intel Xeon).", "VASP, rVV10 single point with band energies (11 atoms, 128 k-points, bands at 97 k-points): 2.9 min on 16 vCPUs (AMD EPYC).", "Together these used 2.0 vCPU-hours."]}}